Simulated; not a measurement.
{"formula": "W2MoSe4S2", "space_group": "P3m1", "property": "electric field gradients and quadrupole couplings", "method": {"name": "r²SCAN+rVV10", "program": "dft", "known_error": "In our tests on 74 crystals, 83 quadrupole couplings of various elements lay typically 10% from the measured ones, and within 25% four times in five, though small ones can be far off."}, "notes": ["The gradients are for atoms at rest. Vzz is the tensor's principal value of largest size. A coupling is the size of eQVzz/h, for the isotope's tabulated quadrupole moment Q (Stone, IAEA, INDC(NDS)-0833, 2021). A site's number counts its element's sites in the structure's order.", "Spin–orbit coupling is left out, which can move the gradients at and beside W. In our tests it moved some heavy elements' by next to nothing, and Bi's in Bi₂Se₃ by over half.", "We haven't compared a gradient at W1 and W2 with measurement, so the known error doesn't cover it.", "The remaining notes are on the crystal's structure and ground state.", "With spin–orbit coupling a gap in r²SCAN+rVV10 is usually too narrow, so it needn't be nearer the real one than the gap without."], "caution": "The crystal's structure or ground state is in some doubt; see the notes after the results.", "structure": {"cell": {"a": 3.254, "c": 19.984}, "sites": [["W", "1a", 0, 0, 0], ["W", "1b", "1/3", "2/3", 0.32], ["Mo", "1a", 0, 0, 0.6505], ["Se", "1a", 0, 0, 0.2358], ["Se", "1a", 0, 0, 0.4042], ["Se", "1b", "1/3", "2/3", 0.5667], ["Se", "1b", "1/3", "2/3", 0.7344], ["S", "1b", "1/3", "2/3", 0.0768], ["S", "1b", "1/3", "2/3", 0.9232]], "relaxed_in": "r²SCAN+rVV10", "starting_structure": "a calculated one from the Alexandria database"}, "values": {"sites": {"W1": {"Vzz_1e21_V_per_m2": -19.1, "asymmetry": 0.0}, "W2": {"Vzz_1e21_V_per_m2": -15.8, "asymmetry": 0.0}, "Mo": {"Vzz_1e21_V_per_m2": -6.24, "asymmetry": 0.0, "isotope": "95Mo", "quadrupole_coupling_size_MHz": 3.32, "highest_NQR_line_MHz": 0.996}, "Se1": {"Vzz_1e21_V_per_m2": -7.74, "asymmetry": 0.0}, "Se2": {"Vzz_1e21_V_per_m2": -7.57, "asymmetry": 0.0}, "Se3": {"Vzz_1e21_V_per_m2": -10.1, "asymmetry": 0.0}, "Se4": {"Vzz_1e21_V_per_m2": -10.5, "asymmetry": 0.0}, "S1": {"Vzz_1e21_V_per_m2": -5.46, "asymmetry": 0.0, "Vzz_axis": "along c", "isotope": "33S", "quadrupole_coupling_size_MHz": 9.15, "highest_NQR_line_MHz": 4.58}, "S2": {"Vzz_1e21_V_per_m2": -5.64, "asymmetry": 0.0, "Vzz_axis": "along c", "isotope": "33S", "quadrupole_coupling_size_MHz": 9.46, "highest_NQR_line_MHz": 4.73}}}, "ground_state": {"method": "r²SCAN+rVV10", "program": "dft", "energy_above_hull_meV_per_atom": 21, "magnetic_order": "none"}, "notes_on_the_results": {"notes": ["By Löwdin's projections, S1's p orbital along the axis of Vzz holds 1.56 electrons, and the two across it 1.41 each on average; S2's p orbital along the axis of Vzz holds 1.57 electrons, and the two across it 1.40 each on average. These counts move charge from anions to cations, so they compare only between sites with like neighbours, and to about 0.03 electron. In our tests an imbalance of under 0.2 electron followed the gradient poorly.", "The remaining notes are on the crystal's structure and ground state.", "At its size, the gap in r²SCAN+rVV10 is typically 20 to 40% too narrow, by our tests, and can be under half the real one."]}, "run_times": {"this_property": ["r²SCAN+rVV10 single point with electric field gradients (9 atoms, 288 k-points): 25 s on 4 vCPUs (AMD EPYC).", "r²SCAN+rVV10 single point (9 atoms, 288 k-points): 29 s on 4 vCPUs (AMD EPYC).", "Together these used 3.6 vCPU-minutes."]}}